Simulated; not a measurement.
{"formula": "PaFe4P12", "space_group": "Im-3", "property": "refractive index and optical absorption", "method": {"name": "r²SCAN by independent particles, moved to HSE06's gap, without excitons, local fields, phonons or spin–orbit coupling", "program": "dft"}, "notes": ["Spin–orbit coupling, which is left out, splits a partly filled f shell, and may change the gap and this spectrum markedly.", "The onsets share the error of HSE06's gap. We have no test on such magnets, and in our tests on four magnetic dioxides of actinides HSE06 missed the measured gap by 0.3 eV on average.", "Coordinates of k are in the reciprocal axes of the conventional cell.", "The remaining notes are on the crystal's structure and ground state.", "Few compounds of Pa have been made, so a missing competing phase is likelier than usual.", "A partly filled 5f shell has several states in r²SCAN, and a calculation can end in one that is up to 0.1 eV per atom above the lowest, with another gap and another ranking of the magnetic orders.", "The ground state's two gaps alone don't show whether spin–orbit coupling has inverted the bands.", "r²SCAN can choose the wrong magnetic order, or give one to a crystal that really has none."], "caution": "Some of these results are doubtful; see the notes after them.", "values": {"refractive_index_at_long_wavelengths": 4.18, "electronic_permittivity": 17.5, "refractive_index_at_589_nm": 4.52, "abbe_number": null, "onset_of_direct_absorption_at_1_per_μm_eV": 1.29, "onset_above_band_gap_eV": 0.17, "onset_of_direct_absorption_at_10_per_μm_eV": 1.38, "direct_absorption_at_589_nm_per_μm": 2.1, "efficiency_of_an_ideal_solar_cell_0.5_μm_thick_by_direct_absorption_percent": 26.4}, "structure": {"cell": {"a": 7.755}, "sites": [["Pa", "2a", 0, 0, 0], ["Fe", "8c", 0.25, 0.25, 0.25], ["P", "24g", 0, 0.1511, 0.3501]], "relaxed_in": "r²SCAN", "starting_structure": "a calculated one from the Alexandria database"}, "ground_state": {"method": "r²SCAN", "program": "dft", "energy_above_hull_meV_per_atom": 0, "magnetic_order": "ferromagnetic", "kind_of_order_is_decided_in_this_method": false}, "notes_on_the_results": {"notes": ["The shift to HSE06's gap, of 1.07 eV, is probably set by d or f levels. It would then be false for the other transitions, and this spectrum far from the real one.", "Every transition is moved up by 1.07 eV, which makes the least direct gap 1.29 eV, as in HSE06. The band gap in HSE06 is 1.11 eV, and without a phonon or the flip of a spin nothing is absorbed between the two.", "The transition across r²SCAN's least direct gap, at a point near k = (0.56, 0, 0.32), is weak: its Kane energy 2|p|²/m is 0.13 eV, as a mean over polarisations. The first transition at that point whose mean Kane energy is 1 eV or more lies 2.13 eV higher. But absorption is strong just above that gap, so the transition across the least direct gap doesn't describe the edge.", "The polarisations' onsets lie close together: their spread, from where one reaches 1 per μm to where all do, is 0.07 eV.", "Up to 8 eV, the mean ε₂, smoothed by 0.1 eV, has peaks of 8.5 at 1.5 eV, 19 at 3.2 eV and 25 at 5.3 eV.", "Light of 589 nm lies above the direct gap, so the index there is the real part of a complex one, which we haven't tested and which can change fast with the wavelength. The mean index rises by 1.0901 from 656 to 486 nm, for an Abbe number of 3.2, which doesn't count, since the crystal absorbs at or near those wavelengths.", "Sunlight (AM1.5G) offers 43.9 mA/cm² above the band gap of 1.11 eV, of which a film 500 nm thick on a mirror, with no reflection at its front, absorbs 35.1 by direct transitions. With only the radiative loss of a perfect absorber with that gap, a film's efficiency would be 26.4%. That is as uncertain as the absorption near the edge.", "The shift exceeds the gap that it corrects, so the strength of the absorption near the edge is uncertain. Where that absorption is strong, the index is uncertain too, even at long wavelengths. In a magnet one shift for all transitions is crude, and those within an ion's own shell, which colour many such crystals, are missing. Its magnetic order, with its orbitals, has less symmetry than the given structure, and so adds to any difference between polarisations. Domains, or warmth, would average that part out. With Pa, spin–orbit coupling could lower the edge by anything from almost nothing to about 1.2 eV, and no value from this spectrum is corrected for that. If p, d or f levels of Pa form a band edge, spin–orbit coupling mixes them, which can brighten a weak or forbidden transition, though not one that parity forbids. r²SCAN misplaces the f levels of Pa, so the transitions from or to them are unreliable.", "The order of its spins splits polarisations that the given structure makes alike, so the spread of the onsets is unsure, and the birefringence may owe something to that order.", "If this gap lies between the filled and the empty d levels of Fe, HSE06 may overstate it, since in pyrite it sets such levels over 1 eV farther apart than GW does (Zhang and Jiang, 2021, Front. Chem. 9, 747972). The onsets would then be too high, and the index too low.", "The remaining notes are on the crystal's structure and ground state.", "The ground state's moments on protactinium are the spins alone, without the orbital moments that spin–orbit coupling brings. The real moments on protactinium, and their order, may be quite different, or they may vanish.", "A distortion to a lower symmetry shifts atoms by up to 0.01 Å, which is averaged out in the structure that is given.", "In r²SCAN, a gap as narrow as this crystal's is often half the real one, or less."], "on_the_method": {"known_error": "In our test on pyrite, in which so large a shift was set by d levels, this method put the edge of absorption over 1 eV too high."}}, "run_times": {"this_property": ["HSE06 single point with band energies, 2 runs (17 atoms, 3×3×3 k-mesh, bands at 10 k-points, spin-polarised): 3.5 to 9.5 min each on 16 vCPUs.", "PBEsol+U single point, with its SCF unconverged (17 atoms, 16 k-points, spin-polarised): 79 s on 4 vCPUs (Intel Xeon).", "PBEsol+U single point, 2 runs (17 atoms, 16 k-points, spin-polarised): 16 to 60 s each on 4 vCPUs (Intel Xeon).", "PBEsol+U search for the lowest filling of the orbitals (17 atoms, 16 k-points, spin-polarised, light settings): 69 s on 4 vCPUs (Intel Xeon).", "r²SCAN single point with independent-particle optics, 2 runs (17 atoms, 180 k-points, spin-polarised): 39 s (1 k-point for the optics, 52 empty bands) and 8.6 min (83 empty bands, k·p interpolation between the k-points) on 16 vCPUs (AMD EPYC).", "Together these used 6.2 vCPU-hours."]}}